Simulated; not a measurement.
{"reaction": "Si(OtBu)4 + H2S → Si(OtBu)3(SH) + tBuOH", "what": "Exchange of OtBu in tetrakis(tert-butoxy)silane with H2S, in the gas", "ligands": {"OtBu": "tert-butoxo", "SH": "sulfanyl"}, "about": "Each species is calculated as one uncharged molecule in vacuum, in its lowest form found, whatever its form in a real solid, liquid or vapour. Molecules are chosen to fill series, and some have never been made.", "series": ["Exchange of OtBu in M(OtBu)4 with H2S, in the gas", "Exchange of X in SiX4 with H2S, in the gas", "Exchange of OtBu in Si(OtBu)4 with a co-reactant, in the gas"], "method": {"program": "The DFT code, in Gaussian basis sets, with all electrons and scalar relativity (X2C).", "structures": "Shapes, conformers and spins were searched with the learned potential OrbMol-v2. The lowest few of each spin were then relaxed in PBE0-D3(BJ), which also gave the harmonic vibrations. That used x2c-TZVPPall on C and H, and the energies' basis on other atoms.", "energies": "Single points on those structures, each with a search for lower electronic states, in x2c-TZVPPall (quadruple zeta from K on) with added diffuse functions, and with no counterpoise correction. Open shells are unrestricted, and so is a singlet where that lowers it. Each species has the spin that is lowest in ωB97M-V, which is the main method. ωB97M(2) is a double hybrid.", "thermal_terms": "An ideal gas at 1 bar, of rigid rotors with PBE0-D3(BJ)'s unscaled harmonic vibrations. The entropy of modes under about 100 cm⁻¹ is damped by Grimme's formula. Only one conformer counts, so entropies and free energies of floppy molecules are rough. All the methods share these terms, and the spin–orbit shift.", "charges_and_bond_orders": "Intrinsic charges and spin populations come from the DFT code's own form of intrinsic atomic orbitals, and bond orders are Wiberg–Mayer indices in similar orbitals.", "spin_orbit_coupling": "Only degenerate radicals' first-order lowering is counted, from their PBE0 orbitals, or for a free atom from the DFT code's built-in PBE atom."}, "check_against_measurements": "This reaction counts as unchecked, as the check had too few cases like it. On 30 measured exchange enthalpies (nearly all the mean, per ligand, of replacing all of a centre's halides, methyls or hydrides with HF or water), ωB97M-V is off by a mean of 5 kJ/mol (11%), and passes the marks that were set beforehand.", "check_of_the_search": "Of 139 random reactions that were searched again, with 2.5 times the effort and other random starts, 0 of 263 species and 2 of 32 saddles came out over 4 kJ/mol lower. The largest fall in a barrier was 41 kJ/mol (13%). The reaction enthalpies moved by a mean of 0.1 kJ/mol (0.04%). That leaves out 1 whose repeat hadn't ended.", "products_less_reactants": {"enthalpy_at_298_K_kJ_per_mol": {"ωB97M-V": 68.3, "PBE0-D3(BJ)": 54.3, "r²SCAN-D4": 63.0, "ωB97M(2)": 64.2}, "agreement": "The 4 values agree on its sign. They span 14 kJ/mol, or 20% of ωB97M-V's.", "its_parts_kJ_per_mol": {"ωB97M-V electronic energy": 61.6, "spin–orbit shift": 0.0, "PBE0-D3(BJ) zero-point energy": 8.8, "heating to 298 K": -2.1}, "PBE0-D3(BJ)_entropy_at_298_K_J_per_mol_K": 52, "ωB97M-V_Gibbs_energy_at_1_bar_kJ_per_mol": {"298 K": 53, "500 K": 40, "700 K": 27}, "D3(BJ)_dispersion's_part_of_PBE0's_value_kJ_per_mol": 12.4}, "barrier": {"path": "One step, in the reactant's spin, in which one molecule of the co-reactant binds to the centre, and passes a hydrogen to the leaving ligand's donor atom. No other mechanism was searched, and one may be faster. Any complex of the two reactants isn't calculated here. Where a Lewis acid meets a base such as NH3 or H2O, the barrier from their complex can be higher by 100 kJ/mol or more.", "search": "It's the lowest found in 48 tries with the learned potential OrbMol-v2, refined in ωB97M-V. Only the potential's own saddle, which lies close by, was followed downhill to both sides.", "check_against_measurements": "This kind of step is unchecked, as the check had no such case. A check on 9 measured activation energies (of β-hydride elimination from alkyls of B, Al and Ga, and of the decay of SiH4, Si2H6 and GeH4) missed its marks, as only 5 gave a saddle in PBE0. With ωB97M-V added for such saddles, 9 of the same cases give one, and ωB97M-V is off by a mean of 10 kJ/mol (6.3%), and most on Si2H6, whose saddle lies under its products. Its changes between like molecules are 83% off, and too few are clear for a verdict.", "notes": ["PBE0-D3(BJ) gave no saddle here that could be followed down to both sides, so for this barrier the structures and vibrations of the saddle and the reactants are ωB97M-V's."], "from_the_separate_reactants_to_the_saddle_without_tunnelling": {"enthalpy_at_298_K_kJ_per_mol": {"ωB97M-V": 166.6, "PBE0-D3(BJ)": 156.4, "r²SCAN-D4": 161.8, "ωB97M(2)": 171.3}, "agreement": "The 4 values agree on its sign. They span 15 kJ/mol, or 9% of ωB97M-V's.", "its_parts_kJ_per_mol": {"ωB97M-V electronic energy": 157.7, "spin–orbit shift": 0.0, "ωB97M-V zero-point energy": 14.5, "heating to 298 K": -5.5}, "ωB97M-V_entropy_at_298_K_J_per_mol_K": -166, "ωB97M-V_Gibbs_energy_at_1_bar_kJ_per_mol": {"298 K": 216, "500 K": 249, "700 K": 280}, "D3(BJ)_dispersion's_part_of_PBE0's_value_kJ_per_mol": -24.7}, "saddle_in_ωB97M-V_with_PBE0's_charges_and_orders": {"imaginary_wavenumber_cm⁻¹": 64, "breaking": [{"bond": "S–H", "length_Å": 1.998, "order": 0.18}, {"bond": "Si–O", "length_Å": 1.906, "order": 0.44}], "forming": [{"bond": "O–H", "length_Å": 0.994, "order": 0.66}, {"bond": "Si–S", "length_Å": 2.484, "order": 0.52}], "moving_hydrogen's_intrinsic_charge_e": 0.36, "centre's_intrinsic_charge_e": 1.61, "atoms_Å": "Si 0.000 0.000 0.000; C 1.684 1.688 2.569; C 1.825 1.907 1.067; C 3.290 2.098 0.698; C 1.003 3.113 0.629; O 1.412 0.725 0.373; H 0.638 1.573 2.851; H 2.093 2.540 3.112; H 2.220 0.789 2.872; H 3.700 2.979 1.193; H 3.867 1.225 1.000; H 3.392 2.223 -0.380; H 1.335 4.001 1.168; H 1.119 3.294 -0.439; H -0.055 2.957 0.836; C -0.954 2.630 -2.818; C -0.422 1.236 -2.501; C 1.082 1.199 -2.763; C -1.147 0.210 -3.367; O -0.734 1.003 -1.123; H -0.490 3.373 -2.170; H -2.034 2.667 -2.670; H -0.744 2.893 -3.855; H 1.505 0.233 -2.501; H 1.275 1.387 -3.820; H 1.594 1.963 -2.179; H -0.835 -0.797 -3.108; H -0.939 0.389 -4.423; H -2.225 0.290 -3.218; C 2.433 -2.127 -0.603; C 1.034 -2.453 -1.110; C 1.072 -2.724 -2.612; C 0.464 -3.680 -0.406; O 0.148 -1.325 -0.952; H 2.835 -1.254 -1.118; H 3.092 -2.976 -0.792; H 2.421 -1.923 0.465; H 1.443 -1.857 -3.157; H 1.728 -3.569 -2.822; H 0.073 -2.964 -2.979; H -0.591 -3.794 -0.657; H 0.571 -3.610 0.672; H 0.995 -4.571 -0.745; C -3.480 0.028 -0.071; C -2.856 0.966 0.946; C -2.920 2.419 0.524; C -3.470 0.769 2.324; O -1.425 0.603 1.113; H -3.009 0.152 -1.042; H -3.368 -1.009 0.247; H -4.544 0.247 -0.159; H -2.379 2.567 -0.405; H -2.489 3.059 1.294; H -3.962 2.706 0.383; H -2.972 1.397 3.063; H -3.400 -0.272 2.640; H -4.523 1.046 2.294; S 0.176 -1.334 2.088; H -1.256 0.049 1.921; H -0.775 -2.232 1.793"}}, "rates": {"method": "Transition-state theory for this one path, with no tunnelling or recrossing, for a free precursor molecule in 100 Pa of the co-reactant. It's capped where the step or its reverse would outrun the collisions of hard spheres 5 Å across. Where the two bind by over about 90 kJ/mol, most of the precursor can be held as their complex, and reacts more slowly than this. It's the forward rate alone, in the high-pressure limit, so a small molecule at a reactor's pressure can be far slower, and a surface far faster. The rates aren't checked against measurements, and an error of 10 kJ/mol changes one 8-fold at 300 °C. The methods share their entropies, whose error can be tenfold too, and isn't in the spread.", "200 °C": {"log10_of_the_rate_per_s": {"ωB97M-V": -17.0, "PBE0-D3(BJ)": -15.8, "r²SCAN-D4": -16.4, "ωB97M(2)": -17.5}, "spread_across_methods_in_powers_of_ten": 1.6, "in_ωB97M-V": {"set_by": "the saddle", "ΔH_kJ_per_mol": 167, "log10_of_the_prefactor_of_exp(−ΔH/RT)_per_s": 1.5}}, "300 °C": {"log10_of_the_rate_per_s": {"ωB97M-V": -13.6, "PBE0-D3(BJ)": -12.7, "r²SCAN-D4": -13.2, "ωB97M(2)": -14.1}, "spread_across_methods_in_powers_of_ten": 1.4, "in_ωB97M-V": {"set_by": "the saddle", "ΔH_kJ_per_mol": 168, "log10_of_the_prefactor_of_exp(−ΔH/RT)_per_s": 1.6}}, "400 °C": {"log10_of_the_rate_per_s": {"ωB97M-V": -11.3, "PBE0-D3(BJ)": -10.5, "r²SCAN-D4": -10.9, "ωB97M(2)": -11.6}, "spread_across_methods_in_powers_of_ten": 1.2, "in_ωB97M-V": {"set_by": "the saddle", "ΔH_kJ_per_mol": 168, "log10_of_the_prefactor_of_exp(−ΔH/RT)_per_s": 1.8}}}, "species": [{"species": "Si(OtBu)4", "name": "tetrakis(tert-butoxy)silane", "formula": "C16H36O4Si", "spin": "singlet", "starts_relaxed": {"by the learned potential": 48, "by DFT, until clearly higher": 2}, "in_PBE0-D3(BJ)": {"bonds_to_the_centre": [{"ligand": "OtBu", "count": 4, "distances_Å": {"Si–O": 1.625}, "bond_order": 0.78, "relaxed_force_constant_N_per_m": 480, "ligand's_intrinsic_charge_e": -0.44}], "angles_degrees": {"O–Si–O": [107, 114]}, "centre's_charge_e": {"intrinsic": 1.76, "Bader": 3.28}, "dipole_moment_D": 0.0, "highest_filled_level_eV": -7.63, "orbital_gap_eV": 7.39, "zero_point_energy_kJ_per_mol": 1333.4, "entropy_at_298_K_J_per_mol_K": 717, "strongest_harmonic_infrared_bands_[cm⁻¹,km/mol]": [[1079, 391], [1093, 801], [1223, 494], [1392, 151], [3138, 296]], "atoms_Å": "Si 0.000 0.000 0.000; C 2.103 1.536 2.306; C 2.009 1.748 0.802; C 3.388 1.969 0.206; C 1.099 2.925 0.482; O 1.516 0.547 0.204; H 1.117 1.329 2.720; H 2.514 2.422 2.794; H 2.757 0.689 2.524; H 3.857 2.858 0.633; H 4.027 1.108 0.408; H 3.317 2.098 -0.875; H 1.508 3.842 0.911; H 1.009 3.059 -0.596; H 0.101 2.769 0.894; C -1.344 2.018 -3.086; C -0.745 0.716 -2.582; C 0.705 0.594 -3.024; C -1.558 -0.472 -3.074; O -0.840 0.772 -1.157; H -0.771 2.868 -2.711; H -2.373 2.118 -2.738; H -1.341 2.049 -4.177; H 1.149 -0.331 -2.655; H 0.766 0.593 -4.114; H 1.294 1.432 -2.647; H -1.153 -1.400 -2.669; H -1.541 -0.524 -4.164; H -2.596 -0.376 -2.751; C 1.040 -2.539 1.571; C 0.914 -2.626 0.057; C 2.284 -2.554 -0.600; C 0.196 -3.905 -0.341; O 0.111 -1.558 -0.448; H 1.541 -1.617 1.868; H 1.622 -3.382 1.948; H 0.055 -2.562 2.041; H 2.773 -1.613 -0.351; H 2.914 -3.380 -0.266; H 2.182 -2.616 -1.685; H 0.077 -3.947 -1.424; H -0.795 -3.941 0.115; H 0.760 -4.782 -0.018; C -2.844 -0.981 0.971; C -2.177 0.162 1.723; C -2.829 1.490 1.369; C -2.241 -0.083 3.220; O -0.787 0.238 1.402; H -2.791 -0.822 -0.107; H -2.358 -1.929 1.203; H -3.896 -1.053 1.255; H -2.737 1.683 0.300; H -2.343 2.302 1.912; H -3.888 1.482 1.637; H -1.731 0.721 3.754; H -1.752 -1.025 3.472; H -3.277 -0.126 3.562"}}, {"species": "H2S", "name": "hydrogen sulfide", "formula": "H2S", "smiles": "S", "spin": "singlet"}, {"species": "Si(OtBu)3(SH)", "name": "tris(tert-butoxy)(sulfanyl)silane", "formula": "C12H28O3SSi", "spin": "singlet", "starts_relaxed": {"by the learned potential": 48, "by DFT, until clearly higher": 2}, "in_PBE0-D3(BJ)": {"bonds_to_the_centre": [{"ligand": "OtBu", "count": 3, "distances_Å": {"Si–O": 1.624}, "bond_order": 0.78, "relaxed_force_constant_N_per_m": 476, "ligand's_intrinsic_charge_e": -0.44}, {"ligand": "SH", "count": 1, "distances_Å": {"Si–S": 2.138}, "bond_order": 0.89, "relaxed_force_constant_N_per_m": 233, "ligand's_intrinsic_charge_e": -0.26}], "angles_degrees": {"O–Si–O": [107, 108, 116], "O–Si–S": [105, 108, 114]}, "centre's_charge_e": {"intrinsic": 1.56, "Bader": 3.17}, "dipole_moment_D": 1.7, "highest_filled_level_eV": -7.09, "orbital_gap_eV": 6.81, "zero_point_energy_kJ_per_mol": 1025.8, "entropy_at_298_K_J_per_mol_K": 651, "strongest_harmonic_infrared_bands_[cm⁻¹,km/mol]": [[1073, 129], [1088, 403], [1098, 436], [1218, 331], [3138, 258]], "atoms_Å": "Si 0.000 0.000 0.000; C 2.108 -1.337 -1.991; C 0.633 -1.414 -2.349; C 0.406 -0.942 -3.774; C 0.108 -2.829 -2.166; O -0.143 -0.538 -1.525; H 2.683 -1.998 -2.642; H 2.277 -1.644 -0.957; H 2.484 -0.321 -2.113; H -0.657 -0.976 -4.019; H 0.753 0.086 -3.893; H 0.946 -1.574 -4.481; H 0.619 -3.517 -2.843; H -0.961 -2.865 -2.381; H 0.270 -3.174 -1.144; C 1.009 3.132 1.090; C 1.632 2.253 0.018; C 3.147 2.344 0.063; C 1.118 2.635 -1.361; O 1.321 0.885 0.313; H 1.270 4.179 0.926; H 1.373 2.835 2.075; H -0.077 3.033 1.078; H 3.477 3.368 -0.123; H 3.590 1.693 -0.692; H 3.514 2.032 1.042; H 1.393 3.666 -1.591; H 1.548 1.988 -2.126; H 0.031 2.553 -1.409; C -3.126 -0.655 0.029; C -2.681 0.796 -0.045; C -3.436 1.633 0.972; C -2.877 1.349 -1.448; O -1.297 0.927 0.300; H -2.942 -1.065 1.022; H -2.590 -1.264 -0.702; H -4.193 -0.728 -0.187; H -4.507 1.620 0.764; H -3.271 1.244 1.978; H -3.089 2.668 0.942; H -2.557 2.392 -1.491; H -3.929 1.302 -1.734; H -2.292 0.775 -2.166; S 0.165 -1.698 1.289; H 0.625 -0.968 2.317"}}, {"species": "tBuOH", "name": "tert-butanol", "formula": "C4H10O", "smiles": "CC(C)(C)O", "spin": "singlet"}], "run_times": ["search over shapes, conformers and spins, with the learned potential OrbMol-v2, 4 runs (3 to 57 atoms): 17 to 446 s each on 4 vCPUs (AMD EPYC).", "PBE0-D3(BJ) relaxations and vibrations, in the DFT code (57 atoms): 417 s on 32 vCPUs (AMD EPYC).", "single points in four functionals, with PBE0's charges and bond orders, in the DFT code, 3 runs (57 to 60 atoms): 286 to 620 s each on 32 vCPUs (AMD EPYC, Intel Xeon).", "PBE0-D3(BJ) relaxations and vibrations, in the DFT code, 2 runs (3 to 15 atoms): 8 to 30 s each on 4 vCPUs (AMD EPYC).", "single points in four functionals, with PBE0's charges and bond orders, in the DFT code, 3 runs (3 to 15 atoms): 10 to 38 s each on 4 vCPUs (AMD EPYC).", "PBE0-D3(BJ) relaxations and vibrations, in the DFT code (45 atoms): 575 s on 16 vCPUs (AMD EPYC).", "single points in four functionals, with PBE0's charges and bond orders, in the DFT code (45 atoms): 476 s on 16 vCPUs (AMD EPYC).", "search for the saddle point, with the learned potential OrbMol-v2 (60 atoms): 4,030 s on 4 vCPUs (AMD EPYC).", "PBE0-D3(BJ) saddle search and vibrations, in the DFT code (60 atoms): 1,603 s on 32 vCPUs (AMD EPYC).", "ωB97M-V saddle search, relaxations and vibrations, in the DFT code (60 atoms): 81 s on one H200."]}